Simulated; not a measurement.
{"formula": "V3CrFe2", "space_group": "Cmmm", "property": "relaxed structure and formation energy", "method": {"name": "r²SCAN", "program": "dft", "known_error": "On magnetic metals in our tests, it missed measured formation enthalpies by 0.08 eV per atom and volumes by 2% on average. Its competing phases and elements may have used any of our builds. Put on one zero, their energies agreed within 0.13 meV per atom in nine of ten, but about one magnetic run in fifty ended in another state."}, "notes": ["A learned potential took the relaxation's first steps, and DFT finished it. No distortion of lower symmetry was looked for, except any that an order of spins or orbitals brings, so the crystal may be unstable against one.", "The hull is built from a list of measured and predicted phases of these elements, in the same method. Most of those were relaxed by a learned potential and then loosely by DFT, which in a few left the potential's cell as it was.", "In our tests the cohesive energies of 22 transition metals missed by 0.4 eV per atom on average, and a compound carries its elements' errors in proportion.", "The states at the Fermi level are averaged over about 0.1 eV.", "A label such as V1 counts that element's sites, in the structure's order.", "The formation energy is relative to bcc V, antiferromagnetic bcc Cr and ferromagnetic bcc Fe.", "Our list of phases has no other structure of this formula, so none was compared.", "r²SCAN puts the magnetic metals Cr, Fe and Co too low in energy beside many of their compounds, so one that has been made can seem unstable, most of all where that element is among its competing phases. In our tests, the formation energies of CoSb, Co₂P, Zr₂Co, HfCo₂, FeGe, FeSi and Cr₃Si lay about 0.1 to 0.2 eV per atom above measured ones, but those of Pt's alloys with Cr or Fe (CrPt₃, FePt, FePt₃ and Fe₃Pt) lay about as far below.", "r²SCAN can give a metal moments that are too large, or that the real one lacks, and can choose the wrong order.", "r²SCAN's large moments on V made several metals' volumes over 5% too large in our tests."], "values": {"formation_energy_eV_per_atom": -0.072, "energy_above_hull_meV_per_atom": 11, "cohesive_energy_eV_per_atom": 4.54, "band_gap_eV": 0.0, "states_at_fermi_level_per_eV_per_atom": 0.7, "unenhanced_sommerfeld_coefficient_mJ_per_K2_per_mol_of_atoms": 1.66, "density_g_per_cm3": 6.86, "volume_Å3_per_atom": 12.77, "magnetic_order": "ferrimagnetic", "kind_of_order_is_decided_in_this_method": true, "net_moment_μB_per_formula_unit": 1.16, "dimensions_of_bonding": 3, "is_polar": false, "nearest_neighbours_Å": {"V–Fe": 2.54, "V–Cr": 2.55}, "neighbours": {"V1": "6 Fe (2 at 2.54, 2 at 2.55 and 2 at 2.56 Å), 2 Cr at 2.55 Å and 6 V (1 at 2.92, 4 at 2.94 and 1 at 2.95 Å)", "V2": "5 Fe (1 at 2.54, 3 at 2.55 and 1 at 2.56 Å), 3 Cr (2 at 2.55 and 1 at 2.56 Å) and 6 V at 2.93 to 2.96 Å", "Cr": "8 V (6 at 2.55 and 2 at 2.56 Å), 4 Fe (2 at 2.94 and 2 at 2.95 Å) and 2 Cr at 2.96 Å", "Fe1": "8 V (4 at 2.55 and 4 at 2.56 Å), 2 Fe at 2.94 Å and 4 Cr at 2.95 Å", "Fe2": "8 V (4 at 2.54 and 4 at 2.55 Å) and 6 Fe at 2.94 Å", "Fe3": "8 V (2 at 2.54, 4 at 2.55 and 2 at 2.56 Å), 2 Cr at 2.94 Å and 4 Fe (2 at 2.94 and 2 at 2.96 Å)"}, "lowest_mixture_of_other_formulas": [{"formula": "V3Cr2Fe", "space_group": "P4/mmm", "share_of_atoms": 0.5, "formation_energy_eV_per_atom": -0.057, "structure_is_from": "Alexandria"}, {"formula": "VFe2", "space_group": "I4/mmm", "share_of_atoms": 0.3, "formation_energy_eV_per_atom": -0.127, "structure_is_by_analogy": true}, {"formula": "V3Fe", "space_group": "P4/mmm", "share_of_atoms": 0.2, "formation_energy_eV_per_atom": -0.085, "structure_is_by_analogy": true}], "energy_above_that_mixture_meV_per_atom": 11}, "structure": {"cell": {"a": 4.173, "b": 12.503, "c": 5.872}, "sites": [["V", "4k", 0, 0, 0.2513], ["V", "8n", 0, 0.3338, 0.2509], ["Cr", "4i", 0, 0.1662, 0], ["Fe", "2b", 0.5, 0, 0], ["Fe", "2c", 0.5, 0, 0.5], ["Fe", "4j", 0, 0.1661, 0.5]], "relaxed_in": "r²SCAN", "before_relaxation": {"source": "a calculated one from the Alexandria database", "space_group": "Cmmm", "cell": {"a": 4.075, "b": 12.213, "c": 5.754}, "sites": [["V", "4k", 0, 0, 0.249], ["V", "8n", 0, 0.3325, 0.2482], ["Cr", "4i", 0, 0.165, 0], ["Fe", "2b", 0.5, 0, 0], ["Fe", "2c", 0.5, 0, 0.5], ["Fe", "4j", 0, 0.1663, 0.5]]}}, "notes_on_the_results": {"notes": ["The relaxed crystal is itself among the listed phases, one from Alexandria."]}, "run_times": {"relaxation_and_ground_state": ["The learned potential PET-OMat, first guess at the structure, which DFT may not use (12 atoms): 8 s on 4 vCPUs (AMD EPYC).", "r²SCAN single point, 3 runs (12 atoms, spin-polarised): from 59 s (72 k-points) to 1.7 min (200 k-points, light settings) on 4 vCPUs (AMD EPYC), summing to 4.0 min.", "r²SCAN single point (12 atoms, 192 k-points, spin-polarised, light settings): 93 s on 16 vCPUs (AMD EPYC).", "r²SCAN relaxation, 3 runs (12 atoms, 270 k-points): from 15 s (6 steps) to 25 s (spin-polarised, 8 steps) on 16 vCPUs (AMD EPYC), summing to 61 s.", "r²SCAN single point, 63 runs (12 atoms, light settings): from 11 s (192 k-points) to 4.3 min (192 k-points, spin-polarised) on 4 vCPUs (AMD EPYC), summing to 58 min.", "r²SCAN single point, 24 runs (spin-polarised): from 10 s to 31 s (both of those: 12 atoms, 192 k-points, light settings) on 16 vCPUs (AMD EPYC), summing to 8.1 min.", "r²SCAN single point, with its SCF unconverged (12 atoms, 192 k-points, spin-polarised, light settings): 4.8 min on 4 vCPUs (AMD EPYC).", "r²SCAN single point with band energies (12 atoms, 560 k-points, bands at 244 k-points, spin-polarised): 31 s on 16 vCPUs (AMD EPYC).", "Together these used 7.5 vCPU-hours."]}}